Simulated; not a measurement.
{"formula": "K3NpPu3Te8", "space_group": "R-3m", "property": "magnetic ordering temperature, exchange couplings and magnons", "method": {"name": "r²SCAN linear response, with a classical Monte Carlo", "program": "The DFT code and UppASD 6.0.2", "known_error": "Our tests had too few crystals with such spins to give its error."}, "notes": ["These values belong to the calculated collinear order, which may well not be the real one, and another order would have others.", "Because of the f moments of Np and Pu, none of the figures below is given as a value.", "The spins are turned slightly, with all the electrons free to relax, and the energy is mapped on E = −Σ J e·e over pairs of unit vectors, so a positive J favours parallel spins.", "The response is on a k-mesh of 64 points, with 162 empty bands and a smearing of 0.05 eV.", "The Curie–Weiss temperature is much rougher than an ordering temperature, and can have the wrong sign where couplings compete.", "The remaining notes are on the crystal's structure and ground state.", "A partly filled 5f shell has several states in r²SCAN, and a calculation can end in one that is up to 0.1 eV per atom above the lowest, with another gap and another ranking of the magnetic orders.", "The ground state's moments on neptunium and plutonium are the spins alone, without the orbital moments that spin–orbit coupling brings. The real moments on neptunium and plutonium, and their order, may be quite different, or they may vanish.", "Spin–orbit coupling, which is left out, splits the 5f bands of neptunium and plutonium, and may change the band gap markedly.", "With moments on an open 5f shell, the gap in r²SCAN+rVV10 was typically one to two thirds of HSE06's in our tests, both without spin–orbit coupling, which may narrow them.", "r²SCAN+rVV10 can choose the wrong magnetic order, or give one to a crystal that really has none."], "caution": "Some of these results are doubtful; see the notes after them.", "values": {"curie_temperature_K": null}, "structure": {"cell": {"a": 9.068, "c": 24.37}, "sites": [["K", "9d", 0.5, 0, 0.5], ["Np", "3a", 0, 0, 0], ["Pu", "9e", 0.5, 0, 0], ["Te", "6c", 0, 0, 0.262], ["Te", "18h", 0.1629, 0.8371, 0.07]], "relaxed_in": "r²SCAN+rVV10", "starting_structure": "a calculated one from the Alexandria database"}, "ground_state": {"method": "r²SCAN+rVV10", "program": "dft", "energy_above_hull_meV_per_atom": 44, "magnetic_order": "ferrimagnetic"}, "notes_on_the_results": {"notes": ["In this calculation it is an insulator, with a gap of 0.15 eV. That is judged on a k-mesh, between whose points so narrow a gap may close. Its spins are Np 2.98 and Pu 4.99 μB, with what they induce around them. Spin–orbit coupling is left out, and the functional describes the f moments of Np and Pu badly, so what follows may be far from the truth.", "The chief couplings in meV, each with the first atom's number of such neighbours and how their spins lie: Np–Pu +2.85 (6 at 4.53 Å, opposed); Pu–Pu +5.75 (4 at 4.53 Å, parallel), +0.21 (2 at 9.07 Å, parallel), −0.16 (4 at 9.07 Å, parallel); Np–Np −0.18 (6 at 9.66 Å, parallel). They are chosen by strength, number and nearness, and the strongest left out is Np–Np +0.44 (6 at 9.07 Å, parallel).", "All of one atom's couplings add up to: Np −15.6, Pu +16.9 meV. In such a sum each counts as positive where it favours this order. The model fades them out between 7 and 14 Å, and each sum is of the faded ones, though the chief couplings are given whole. In the model, parallel spins lie 8.5 meV per spin below this order, with the structure held.", "Cooled in UppASD, the model ends in another collinear order, 8.7 meV per spin below this order. That gain is 66.5% of the cooled state's energy. In that state the Np–Pu pairs at 4.53 Å that are opposed in this order have a mean cosine of +1.00, and the Np–Np pairs at 9.66 Å that are parallel in this order have a mean cosine of −1.00.", "In a classical Monte Carlo (UppASD) the cooled state orders at 55 K, against 103 K in mean field. That state isn't the collinear order that was calculated. Couplings from small turns may not hold so far from the calculated order, so they suggest only that turning some spins would lower it. In one direction its order has next to no stiffness, since its layers or chains are hardly coupled or since couplings cancel, and a lone layer or chain of such spins never quite orders. So the Monte Carlo's figure is only an estimate: the temperature at which the order spreads across the finite sample that was simulated, or across one of its layers. Whether and where the real crystal orders would depend on its anisotropy and on quantum fluctuations, which are left out. The Curie–Weiss temperature is +102 K for these classical spins. In a ferrimagnet the Curie–Weiss temperature describes only the susceptibility far above the transition, and says little about the transition itself.", "In our tests this response put near neighbours' couplings up to about 4 meV too far in favour of the order that it started from. With couplings as weak as these, that can decide whether the order is stable, and raise its temperature and its magnons' energies and speeds.", "With the same couplings, quantum spins that all had one S would have mean-field and Curie–Weiss temperatures (S + 1)/S times as large as these classical ones. But the model's moments differ in size, and if the real spins do too, no such factor holds."]}, "run_times": {"this_property": ["r²SCAN single point (15 atoms, 3×3×3 k-mesh, spin-polarised, light settings): 2.4 min on 4 vCPUs (Intel Xeon).", "r²SCAN single point with exchange couplings (15 atoms, 4×4×4 k-mesh, spin-polarised): 9.9 min on 32 vCPUs (Intel Xeon).", "UppASD, classical Heisenberg Monte Carlo temperature scan with the model's ground state (4 spins and 156 couplings per cell, supercells of some thousands of spins): 49 s on 16 vCPUs (Intel Xeon).", "Together these used 5.6 vCPU-hours."]}}